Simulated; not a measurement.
{"formula": "MgWO4", "space_group": "C2/c", "property": "phonon spectrum", "method": {"name": "harmonic phonons by finite displacements in r²SCAN", "program": "Our DFT code for the forces and phonopy 4.13 for the interpolation, with our own scripts for the force constants and sums", "known_error": "In our tests of r²SCAN, 11 of 136 crystals with a measured structure had an imaginary mode, and in 7 crystals whose lowest mode was at 20i to 73i cm⁻¹, VASP's lay within 9 cm⁻¹ of it."}, "notes": ["The force constants are from frozen waves at 9 distinct wavevectors, on a superlattice that is at least 11 Å across.", "The LO–TO splitting is from Born charges and ε∞ found by perturbation theory in our DFT code with r²SCAN.", "The optical frequencies at Γ are without the shift of the longitudinal modes.", "The zone's boundary is listed only where a wave doubles the cell.", "The dispersion's lines are in the reciprocal axes of the conventional cell, and run from Γ up to the wave that doubles the primitive cell. A point with * is interpolated, which is least sure for the lowest branches, and can make a real mode imaginary. At ζ = 0 the longitudinal modes have their shift for that direction.", "A negative frequency is an imaginary one.", "Wavevectors q are in the reciprocal axes of the conventional cell.", "The values leave out spin–orbit coupling.", "The remaining notes are on the crystal's structure and ground state.", "In a wide-gap oxide of Ti, V, Nb, Ta, Mo or W, the gap in r²SCAN is typically 0 to 15% below the measured edge of absorption, by our tests."], "caution": "Some of these results are doubtful; see the notes after them.", "values": {"has_imaginary_modes": true, "most_imaginary_frequency_cm-1": -141, "most_imaginary_at": "q = (1, 0, 0)", "highest_frequency_cm-1": 938, "optical_frequencies_at_gamma_cm-1": [-137, -103, 107, 110, 167, 175, 209, 234, 252, 256, 276, 285, 302, 310, 315, 337, 351, 362, 381, 413, 443, 504, 507, 532, 549, 636, 717, 727, 728, 804, 840, 887, 902], "highest_longitudinal_frequency_at_gamma_cm-1": 938, "frequencies_at_zone_boundary_cm-1": {"q = (1, 0, 0)": [-141, -76, -36, 47, 75, 127, 140, 158, 195, 204, 224, 230, 274, 278, 292, 323, 326, 332, 336, 350, 383, 401, 434, 459, 461, 521, 529, 566, 616, 696, 727, 765, 816, 892, 915, 921], "q = (1/2, 1/2, 1/2)": [-130, -107, 74, 81, 113, 122, 164, 195, 200, 208, 234, 235, 260, 261, 279, 312, 312, 341, 356, 362, 377, 395, 413, 445, 472, 526, 542, 558, 673, 683, 746, 770, 836, 837, 903, 904], "q = (1/2, 1/2, 0)": [-118, -105, 75, 83, 86, 96, 154, 164, 177, 195, 234, 259, 271, 272, 304, 313, 320, 325, 351, 355, 377, 406, 414, 429, 471, 519, 541, 563, 632, 720, 740, 768, 813, 864, 903, 918], "q = (0, 0, 1/2)": [-116, -116, 82, 82, 122, 122, 168, 168, 176, 176, 240, 240, 256, 256, 311, 311, 314, 314, 338, 338, 399, 399, 436, 436, 456, 456, 566, 566, 714, 714, 775, 775, 822, 822, 896, 896], "q = (1, 0, 1/2)": [-116, -116, 86, 86, 112, 112, 161, 161, 198, 198, 232, 232, 265, 265, 291, 291, 324, 324, 348, 348, 404, 404, 426, 426, 507, 507, 549, 549, 670, 670, 743, 743, 861, 861, 907, 907]}, "dispersion_cm-1": {"(ζ, 0, 0)": {"ζ = 0": [-137, -89, 0, 0, 0, 107, 145, 167, 175, 209, 234, 252, 257, 285, 286, 302, 315, 337, 346, 351, 362, 413, 417, 443, 504, 523, 532, 549, 687, 717, 727, 728, 804, 887, 902, 927], "ζ = 1/2*": [-140, -82, -24, 51, 89, 95, 155, 163, 168, 206, 208, 252, 270, 280, 285, 314, 329, 336, 346, 347, 368, 392, 441, 445, 495, 510, 532, 559, 645, 705, 737, 748, 808, 890, 907, 925], "ζ = 1": [-141, -76, -36, 47, 75, 127, 140, 158, 195, 204, 224, 230, 274, 278, 292, 323, 326, 332, 336, 350, 383, 401, 434, 459, 461, 521, 529, 566, 616, 696, 727, 765, 816, 892, 915, 921]}, "(0, ζ, 0)": {"ζ = 0": [-103, 0, 0, 0, 71, 107, 110, 167, 175, 209, 244, 252, 256, 276, 285, 302, 310, 315, 351, 351, 367, 381, 413, 445, 507, 532, 549, 585, 636, 717, 727, 784, 804, 840, 902, 922], "ζ = 1/2*": [-133, -81, 24, 83, 86, 115, 150, 163, 193, 199, 225, 250, 281, 284, 284, 294, 332, 339, 341, 357, 384, 387, 417, 434, 473, 518, 547, 572, 626, 718, 727, 778, 810, 868, 900, 920], "ζ = 5/6*": [-141, -87, 39, 45, 78, 130, 148, 161, 185, 210, 223, 238, 259, 287, 292, 318, 326, 331, 346, 354, 382, 395, 433, 453, 459, 526, 527, 567, 617, 701, 727, 766, 815, 893, 907, 920], "ζ = 1": [-141, -76, -36, 47, 75, 127, 140, 158, 195, 204, 224, 230, 274, 278, 292, 323, 326, 332, 336, 350, 383, 401, 434, 459, 461, 521, 529, 566, 616, 696, 727, 765, 816, 892, 915, 921]}, "(0, 0, ζ)": {"ζ = 0": [-137, -75, 0, 0, 0, 107, 118, 167, 175, 209, 234, 252, 267, 285, 298, 302, 315, 337, 351, 352, 362, 402, 413, 443, 504, 509, 532, 549, 717, 727, 728, 804, 810, 852, 887, 902], "ζ = 1/4": [-133, -89, 50, 63, 89, 119, 133, 169, 174, 214, 226, 239, 256, 275, 284, 311, 318, 329, 341, 354, 387, 404, 423, 437, 474, 486, 546, 564, 716, 718, 748, 800, 808, 841, 889, 902], "ζ = 1/2": [-116, -116, 82, 82, 122, 122, 168, 168, 176, 176, 240, 240, 256, 256, 311, 311, 314, 314, 338, 338, 399, 399, 436, 436, 456, 456, 566, 566, 714, 714, 775, 775, 822, 822, 896, 896]}}, "density_of_states": {"bin_width_cm-1": 50, "percent_of_modes": [1, 6, 4, 9, 7, 8, 11, 7, 7, 3, 5, 3, 1, 3, 5, 3, 3, 3, 4], "percent_imaginary": 5.7}, "mean_frequency_cm-1": null, "zero_point_energy_meV_per_atom": null, "vibrational_entropy_J_per_K_mol_atoms": null, "isochoric_heat_capacity_J_per_K_mol_atoms": null}, "measured": ["Measured on MgWO4 (wolframite, P2/c): highest zone-centre phonon 916.8 cm⁻¹ (highest Raman-active mode (Ag); infrared modes not listed, Raman spectroscopy).", "Measured on MgWO4 (wolframite, P2/c): highest zone-centre phonon 916.8 cm⁻¹ (single crystal, Raman scattering).", "Measured on MgWO4 (wolframite, P2/c): highest zone-centre phonon 916.8 cm⁻¹ (298 K, highest Raman-active mode, Ag; infrared modes not listed, Raman spectroscopy)."], "structure": {"cell": {"a": 10.778, "b": 5.69, "c": 4.845, "beta": 113.28}, "sites": [["Mg", "4c", 0.25, 0.25, 0], ["W", "4e", 0, 0.1932, 0.25], ["O", "8f", 0.1037, 0.0997, 0.653], ["O", "8f", 0.1249, 0.3759, 0.2068]], "relaxed_in": "r²SCAN", "starting_structure": "a calculated one from the Open Quantum Materials Database"}, "ground_state": {"method": "r²SCAN", "program": "our DFT code", "energy_above_hull_meV_per_atom": 92, "magnetic_order": "none"}, "notes_on_the_results": {"notes": ["There are imaginary modes at 9 of the 9 wavevectors that were calculated. The lowest calculated mode is 141i cm⁻¹ at the zone-boundary point q = (1, 0, 0). It has 94% of its kinetic energy on Mg. Mg moves furthest. So the crystal would distort at 0 K, unless zero-point motion prevents it. Heat can make such a structure stable, which harmonic phonons can't show.", "The sums over the modes don't count as values, since they need every mode to be real. With every imaginary mode, which is 5.7% of all, taken as a real one of the same size, the sums over the zone give a mean frequency of 399 cm⁻¹, a zero-point energy of 74.1 meV per atom, and at 298 K an entropy of 18.8 and a heat capacity of 18.1 J/(K·mol of atoms). The lowest gap in the spectrum runs from 585 to 616 cm⁻¹.", "The remaining notes are on the crystal's structure and ground state.", "The crystal lies 92 meV per atom above another structure of this formula, a measured one (COD 9013903) in space group P2/c."]}, "run_times": {"this_property": ["Our DFT code, r²SCAN single point, 91 runs: from 9 s (12 atoms, 64 k-points) to 36 s (24 atoms, 32 k-points) on 4 vCPUs, summing to 36 min.", "Our DFT code, r²SCAN single point, 37 runs (48 atoms, 16 k-points): 9 to 29 s each on 16 vCPUs, summing to 9.0 min.", "Our DFT code, r²SCAN DFPT permittivity and Born charges with their ground state (12 atoms, 72 k-points, further k-points of its own for the field's response): 12 s on 16 vCPUs (AMD EPYC).", "phonopy, phonon spectrum and thermal properties from given force constants (12 atoms): 22 s on 4 vCPUs (Intel Xeon).", "phonopy, phonon density of states from given force constants (12 atoms): 11 s on 4 vCPUs (Intel Xeon).", "phonopy, phonon dispersion from given force constants (12 atoms): 2 s on 4 vCPUs (Intel Xeon).", "Together these used 4.9 vCPU-hours."]}}